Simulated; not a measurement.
{"formula": "Y3Pd2Au", "space_group": "Cmmm", "property": "orbital make-up of the electronic states", "method": {"name": "r²SCAN, with Löwdin's projections of the states", "program": "our DFT code", "known_error": "In our tests on 61 crystals, our DFT code and VASP agreed within 0.05 eV on a centre and 1 point on a share nine times in ten, but another choice of orbitals often changes a share by 10 to 60% of itself, and typically moves a centre by 0.1 eV, or by 0.3 for an early metal's d and 0.7 for a metal's p."}, "notes": ["Our DFT code projects the states on free atoms' orbitals, made orthogonal by Löwdin's method, and our own script averages over energy, so counts and shares are approximate.", "A shell's centre is the mean energy of the middle 80% of its filled states, over all its element's atoms, and its marks are the means around their 10% and 90% points. Its count includes its share of the bonds, so a formally empty shell has one too.", "Energies are from the Fermi level, and states are counted down to −12 eV, or −17 for Y 4d. A shell may have gaps between its marks, so its centre is a mean and needn't be a level. Weight in a distant band can pull a mark far out, and the centre too.", "Densities of states are of both spins, and are converged to about 5%, except beside narrow peaks and in dips. Those at the Fermi level are averaged over about 0.1 eV, so beside a steep edge they take in its tail.", "The rest of the states lies in shells that aren't named, such as most elements' outer s, or in no orbital, as between the atoms. Most metals' empty p shells aren't projected on, so their neighbours' counts and shares take in part of that weight.", "The d shell of Y is wide enough to take in part of the neighbours' states, so its weight in the filled states and at the Fermi level can be too high.", "These states are calculated without spin–orbit coupling, which would split Au 5d."], "caution": "The crystal's structure or ground state is in some doubt; see the notes after the results.", "structure": {"cell": {"a": 5.004, "b": 14.969, "c": 3.521}, "sites": [["Y", "2a", 0, 0, 0], ["Y", "4i", 0, 0.3307, 0], ["Pd", "4j", 0, 0.1667, 0.5], ["Au", "2c", 0.5, 0, 0.5]], "relaxed_in": "r²SCAN", "starting_structure": "a calculated one from the Alexandria database"}, "values": {"filled_shells": {"Y 4d": {"electrons_per_atom": 2.0, "centre_eV": -2.42, "lower_mark_eV": -5.1, "upper_mark_eV": -0.3}, "Pd 4d": {"electrons_per_atom": 9.3, "centre_eV": -3.33, "lower_mark_eV": -4.0, "upper_mark_eV": -2.4}, "Au 5d": {"electrons_per_atom": 9.6, "centre_eV": -5.24, "lower_mark_eV": -5.6, "upper_mark_eV": -4.3}}, "states_at_the_fermi_level_per_eV_per_atom": 0.63, "mean_states_per_eV_per_atom_in_ranges_from_the_fermi_level": {"−1.5 to 0 eV": 0.46, "−0.3 to 0 eV": 0.61, "0 to 0.3 eV": 0.62, "0 to 1.5 eV": 0.89}, "shares_at_the_fermi_level_percent": {"Y 4d": 58, "Pd 4d": 11, "Au 5d": 3, "the rest": 29}, "states_at_the_fermi_level_per_eV_per_atom_of_its_element": {"Y 4d": 0.73, "Pd 4d": 0.2, "Au 5d": 0.097}}, "ground_state": {"method": "r²SCAN", "program": "our DFT code", "energy_above_hull_meV_per_atom": 43, "magnetic_order": "none"}, "notes_on_the_results": {"notes": ["Within 1.5 eV of the Fermi level the density of states, per eV and atom and averaged over about 0.1 eV, is highest (1.69) at +1.20 eV. It stays above half of that from +0.78 to +1.38 eV. Within 1.5 eV of the Fermi level it is lowest (0.28) at the upper end of that range.", "The remaining notes are on the crystal's structure and ground state.", "Another structure of this formula, one built by analogy with a form of Dy₃NiPd₂, in space group P2_1/m, lies 43 meV per atom below the crystal."]}, "run_times": {"this_property": ["Our DFT code, r²SCAN single point with density of states (6 atoms, 640 k-points, 3,724-point k-mesh for the density of states): 14 s on 16 vCPUs (AMD EPYC)."]}}